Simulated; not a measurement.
{"formula": "C18H17NO4", "space_group": "P2_1", "property": "Bader charges", "method": {"name": "r²SCAN+rVV10, with Bader's analysis of the density", "program": "our DFT code", "known_error": "In our tests on over 100 crystals, our DFT code's and VASP's mean charges of an element differed by 0.01 e in the median, and by about 0.3 e at most, in perchlorates, where our DFT code's match a calculation with all the electrons."}, "notes": ["Sites are numbered by element in the order of the structure's list, and are given only where an element's atoms differ by 0.05 e or more.", "A Bader charge is not an oxidation state: in a salt it's usually smaller, and in an alloy it also counts how the atoms share the space.", "Our own script averages the atoms' charges, and gives any maximum of the density on a bond between two like atoms of a non-metal or metalloid to those atoms.", "The remaining notes are on the crystal's structure and ground state.", "In a crystal of molecules, the gap in r²SCAN+rVV10 was typically 35 to 45% narrower than by G₀W₀ in our tests."], "structure": {"cell": {"a": 5.33, "b": 12.616, "c": 10.821, "beta": 92.23}, "sites": [["C", "2a", -0.0088, 0, 0.189], ["C", "2a", 0.0426, 0.5913, 0.9], ["C", "2a", 0.0418, 0.8233, 0.3434], ["C", "2a", 0.0398, 0.0686, 0.9652], ["C", "2a", 0.0576, 0.2411, 0.2409], ["C", "2a", 0.1245, 0.9566, 0.9411], ["C", "2a", 0.1585, 0.6065, 0.1286], ["C", "2a", 0.1693, 0.3339, 0.7354], ["C", "2a", 0.1693, 0.3917, 0.3702], ["C", "2a", 0.1943, 0.4221, 0.8115], ["C", "2a", 0.2031, 0.9885, 0.2671], ["C", "2a", 0.2274, 0.9007, 0.3445], ["C", "2a", 0.2337, 0.3241, 0.2799], ["C", "2a", 0.2755, 0.5563, 0.4993], ["C", "2a", 0.2872, 0.2058, 0.046], ["C", "2a", 0.3161, 0.479, 0.4125], ["C", "2a", 0.3664, 0.089, 0.5914], ["C", "2a", 0.4803, 0.6275, 0.496], ["H", "2a", 0.034, 0.4025, 0.0529], ["H", "2a", -0.0104, 0.3822, 0.4126], ["H", "2a", 0.0635, 0.7555, 0.4046], ["H", "2a", 0.0886, 0.6019, 0.2218], ["H", "2a", 0.1188, 0.5604, 0.5593], ["H", "2a", 0.2145, 0.688, 0.1098], ["H", "2a", 0.1962, 0.9512, 0.8482], ["H", "2a", 0.2401, 0.6147, 0.9033], ["H", "2a", 0.1895, 0.1148, 0.6256], ["H", "2a", 0.2711, 0.9312, 0.0074], ["H", "2a", 0.3156, 0.2742, 0.7381], ["H", "2a", 0.3245, 0.5562, 0.1243], ["H", "2a", 0.3592, 0.4297, 0.8728], ["H", "2a", 0.3499, 0.0482, 0.2689], ["H", "2a", 0.393, 0.8929, 0.4052], ["H", "2a", 0.4089, 0.3314, 0.2338], ["H", "2a", 0.5097, 0.6975, 0.552], ["O", "2a", 0.1311, 0.7174, 0.7042], ["O", "2a", 0.2615, 0.1362, 0.9532], ["O", "2a", 0.4443, 0.2749, 0.0477], ["O", "2a", 0.4612, 0.9992, 0.6429], ["N", "2a", 0.1103, 0.1835, 0.1337]], "relaxed_in": "r²SCAN+rVV10", "starting_structure": "a measured one from the Crystallography Open Database"}, "values": {"mean_charges_e": {"C": 0.27, "H": 0.07, "O": -1.18, "N": -1.26}, "charges_of_unlike_sites_e": {"C1": -0.03, "C2": 0.37, "C3": -0.05, "C4": 0.44, "C5": 1.41, "C6": -0.01, "C7": -0.02, "C8": -0.03, "C9": -0.02, "C10": -0.04, "C11": -0.05, "C12": -0.04, "C13": -0.03, "C14": -0.02, "C15": 2.12, "C16": 0.4, "C17": 0.43, "C18": 0.01, "H1": 0.03, "H2": 0.1, "H3": 0.04, "H4": 0.01, "H5": 0.13, "H6": 0.04, "H7": 0.04, "H8": 0.07, "H9": 0.11, "H10": 0.04, "H11": 0.06, "H12": 0.05, "H13": 0.05, "H14": 0.05, "H15": 0.06, "H16": 0.14, "H17": 0.11, "O1": -1.21, "O2": -1.13, "O3": -1.25, "O4": -1.15}, "mean_basin_volumes_Å3": {"C": 9.6, "H": 6.5, "O": 16.6, "N": 11.3}}, "ground_state": {"method": "r²SCAN+rVV10", "program": "our DFT code", "energy_above_hull_meV_per_atom": 203, "magnetic_order": "none"}, "notes_on_the_results": {"notes": ["The remaining notes are on the crystal's structure and ground state.", "Its volume ends 8% smaller than in the measured structure from which it began. The calculation leaves out thermal and zero-point expansion."]}, "run_times": {"this_property": ["Our DFT code, r²SCAN+rVV10 single point with Bader charges (80 atoms, 63 k-points): 2.0 min on 16 vCPUs (Intel Xeon)."]}}